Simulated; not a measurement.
{"material": "amorphous Sb₄₃Si₂₀Te₃₇", "nominal_atomic_percent": {"Sb": 43.0, "Si": 20.0, "Te": 37.0}, "how_its_cells_were_made": "A learned potential (a NEP) cooled 6 melts of about 100 atoms (starting temperature 1200 K) at 0.7 K/ps, under 0.3 GPa, and another, PET-MAD, annealed them. VASP, in r²SCAN+rVV10 without spin, then relaxed each glass's atoms and volume at 0 K. The melts were cooled under a load, which was chosen to bring six trial glasses near their measured densities. So fast a quench leaves more disorder than a real glass has, and the composition may really crystallise or unmix.", "cell": "Number 1 of 6. One cell's values scatter about the glass's.", "atoms_in_the_cell": {"Sb": 42, "Si": 20, "Te": 36}, "structure": {"method": "A learned potential's quench, last relaxed in r²SCAN+rVV10 by our DFT code.", "cubic_cell_side_angstrom": 14.822, "positions_angstrom": {"Sb": [[11.64, 13.34, 6.24], [14.61, 10.93, 5.28], [11.94, 6.97, 0.19], [13.94, 1.06, 12.28], [3.68, 2.85, 1.65], [7.57, 12.42, 5.66], [11.94, 5.43, 9.58], [14.68, 11.11, 8.97], [0.81, 7.12, 9.12], [0.1, 2.34, 9.86], [9.2, 14.29, 11.59], [1.82, 14.17, 12.95], [6.22, 13.05, 9.28], [4.13, 13.04, 7.26], [9.4, 10.28, 8.62], [14.51, 5.12, 10.98], [0.06, 13.92, 8.06], [0.39, 3.08, 13.9], [1.33, 6.87, 4.77], [4.38, 11.54, 11.38], [12.15, 2.48, 9.21], [8.18, 1.97, 10.44], [5.51, 0.89, 10.08], [12.84, 2.31, 6.41], [3.53, 8.5, 5.91], [3.02, 2.03, 13.77], [11.91, 11.73, 8.62], [12.55, 5.15, 3.41], [11.18, 4.63, 5.9], [8.88, 13.44, 7.97], [11.9, 14.02, 10.48], [3.1, 8.85, 11.3], [0.28, 8.96, 3.13], [10.16, 7.75, 7.28], [0.77, 7.07, 13.08], [3.91, 12.51, 14.14], [6.48, 6.87, 6.44], [12.34, 8.01, 3.0], [13.38, 8.97, 13.47], [14.18, 6.19, 6.79], [0.2, 11.47, 11.79], [13.57, 12.86, 3.48]], "Si": [[4.21, 8.33, 13.55], [3.19, 5.37, 0.99], [7.45, 14.68, 0.72], [8.69, 7.53, 11.58], [10.21, 0.97, 13.5], [7.93, 7.58, 13.81], [7.41, 0.01, 4.66], [0.29, 14.03, 0.21], [11.3, 14.58, 0.34], [9.48, 3.43, 4.27], [4.29, 9.26, 2.11], [6.87, 7.16, 10.04], [10.16, 9.31, 10.94], [4.53, 6.85, 10.4], [12.99, 13.11, 14.52], [4.39, 6.0, 13.88], [12.64, 12.34, 12.33], [6.88, 1.74, 6.2], [6.34, 9.25, 13.9], [14.77, 1.42, 1.0]], "Te": [[7.65, 5.27, 8.53], [10.13, 11.54, 4.75], [12.54, 11.17, 1.32], [3.32, 6.05, 8.27], [2.84, 10.49, 7.82], [8.61, 7.98, 4.95], [3.7, 10.67, 4.07], [10.01, 4.72, 2.19], [8.98, 1.6, 7.71], [3.76, 4.82, 11.74], [7.01, 3.82, 4.75], [9.38, 13.09, 1.14], [10.54, 10.91, 12.88], [9.98, 5.33, 11.66], [1.11, 13.65, 5.46], [5.83, 14.7, 2.66], [0.54, 3.49, 6.63], [1.29, 2.23, 2.99], [7.02, 10.75, 12.01], [1.37, 12.7, 2.02], [4.77, 1.94, 7.51], [12.57, 8.84, 6.46], [0.7, 5.96, 0.9], [12.55, 8.44, 10.72], [8.41, 2.1, 0.06], [6.81, 5.34, 14.26], [2.57, 9.51, 0.26], [9.56, 8.34, 0.75], [11.77, 2.83, 12.89], [2.55, 14.04, 9.36], [4.53, 6.79, 2.7], [6.44, 9.02, 8.38], [9.74, 0.86, 4.12], [12.4, 1.42, 1.95], [5.88, 14.52, 13.55], [6.43, 10.38, 1.34]]}}, "density": {"method": "The volume that VASP's r²SCAN+rVV10 gave after the learned potential's quench.", "known_error": "It was about 4% under the measured density in 32 chalcogenide glasses and films.", "g_per_cm3": 5.24}, "thermal_conductivity": {"method": "Calculated by the harmonic theory of Allen and Feldman, in r²SCAN+rVV10 without spin, by our plane-wave PAW DFT code. That relaxed the cell's atoms again at its volume, to 0.003 eV/Å, and found its force constants by perturbation theory, at 300 eV and Γ. They were interpolated to 4×4×4 wavevectors. The long-ranged forces of the Born charges are left out in this cell, where the filled and empty levels at that k-point, which may be a defect's, lie within 0.5 eV, and the levels there are smeared by 0.05 eV. A mode's diffusivity sums its couplings to the others by the heat flux, and we gave that sum's delta function a Gaussian's standard deviation of 0.34 meV, which is four spacings of the lower half of the modes. The modes have Bose–Einstein statistics, and the structure is frozen at every temperature. Anharmonicity, the long free paths of sound waves, any electrons' heat and a film's interfaces are left out.", "known_error": "It usually reads low, and it failed its check on changes. For about 35 chalcogenide glasses and films at room temperature, it gave a median of about 0.75 of the measured value, and 0.6 to 1.15 for eight in ten. Most bulk selenides read about 0.7, as did Ge₂Sb₂Te₅, the best-measured film, while one laboratory's films and two Te-rich glasses mostly read high. It followed the changes among bulk Ge–Ga–Se glasses, but among like tellurides it did worse than assuming none. Other temperatures are unchecked, and many such glasses soften or crystallise below 600 K.", "at_300_k_w_per_m_k": 0.125, "along_x_y_and_z_at_300_k_w_per_m_k": [0.132, 0.122, 0.122], "by_temperature_w_per_m_k": {"100 K": 0.118, "150 K": 0.122, "200 K": 0.124, "250 K": 0.125, "300 K": 0.125, "400 K": 0.126, "500 K": 0.126, "600 K": 0.126}}, "run_times": ["r²SCAN+rVV10 relaxation, perturbation theory and Allen–Feldman sums in our DFT code (98 atoms): 1,028 s on 16 vCPUs (AMD EPYC)."]}